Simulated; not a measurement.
{"formula": "K2AlF5·H2O", "space_group": "Cmcm", "property": "point defect", "of": {"defect": "Cl on O's site"}, "method": {"name": "r²SCAN supercell at one k-point, searched from several starting structures in PBEsol, corrected for its size, and set against HSE06's band edges", "program": "VASP 6.6.1, with our DFT code for the band edges and the permittivity, and pydefect 0.10.1 for the correction"}, "notes": ["Charges from +1 to −1 were calculated, in a supercell of 88 atoms whose images lie 11.0 Å apart. There, at one mean-value k-point, away from Γ, VASP relaxed nine defect structures with PBEsol, and then, with r²SCAN, the best at each charge that the defect held. A relaxation stops, often at its first step in the second functional, once it is predicted to gain under 4 meV more in the first or 8 meV in the second, and that gain is counted. One that runs out of steps may have up to 50 meV left. The size correction (after Kumagai and Oba) uses a static permittivity of 5.5 to 6.1 by axis.", "Only the nearest neighbours are listed, so longer bonds may be left out.", "The remaining notes are on the crystal's structure and ground state.", "The gap in r²SCAN is typically 20 to 30% too narrow, by our tests."], "caution": "Some of these results are doubtful; see the notes after them.", "structure": {"cell": {"a": 9.045, "b": 7.992, "c": 7.489}, "sites": [["K", "8g", 0.2161, 0.2809, 0.25], ["Al", "4a", 0, 0, 0], ["O", "4c", 0, 0.5315, 0.25], ["H", "8f", 0, 0.3938, 0.6474], ["F", "4c", 0, 0.0016, 0.25], ["F", "8e", 0.1967, 0, 0], ["F", "8f", 0, 0.2238, 0.5]], "relaxed_in": "r²SCAN", "starting_structure": "a measured one from the Crystallography Open Database"}, "values": {"stable_charges": null, "transition_levels": null, "formation_energy_with_fermi_level_at_valence_band_top_eV": null, "formation_energy_with_fermi_level_in_mid_gap_eV": null}, "ground_state": {"method": "r²SCAN", "program": "our DFT code", "energy_above_hull_meV_per_atom": 0, "magnetic_order": "none"}, "notes_on_the_results": {"notes": ["The band edges are HSE06's, by our DFT code, 8.4 eV apart. Aligned by the mean electrostatic potential, HSE06's valence-band top lies 0.98 eV below r²SCAN's, and its conduction-band bottom 0.27 eV above r²SCAN's, whose gap is 7.11 eV with the supercell's settings. Unless it is said below, a deep level stays put while those edges move, so its depth changes by that edge's shift.", "The defect's levels aren't settled, since at a charge of −1 the whole cell rearranged. Started from the same rearrangement, the perfect supercell gains nothing that matters in PBEsol, so the rearrangement is the defect's own, and reaches too far for this cell.", "The study goes on without counting those runs of the defect, so none of the numbers below is settled. That leaves no calculated state at a charge of −1, though one there may be stable. It may lie far lower, so any formation energy below may be far too high, and any charge beyond those that were calculated is a guess. As the Fermi level rises through the gap, the defect's charge goes from +1 to 0. (+1/0) is shallow: no deeper state of its electron was found, and a hydrogen-like model with a calculated band mass of 0.55 free-electron masses binds it by roughly 0.21 eV.", "At a charge of +1, it has 2 H at 1.59 Å, where O had 2 H at 0.97 Å, and 2 H atoms have moved 0.7 Å away from the defect's site.", "Formation energy, not settled: 2.52 eV with the Fermi level in mid-gap (−1.66 eV at the valence-band top and 6.48 eV at the conduction-band bottom), under the conditions of growth that favour the defect most, with chemical potentials, counted from the elements at 0 K, of −1.20 eV for Cl and −1.72 eV for O, in equilibrium with Cl₂ gas at 1000 K and 1 bar, H₂ gas at 1000 K and 1 bar and solid K₂AlF₅ (structure by analogy). Where the energy is below zero, the defect would form until it had moved the Fermi level.", "At a charge of −1 at least one starting structure didn't settle, or rearranged the whole cell, and is left out.", "These further numbers aren't settled. A state at a charge of −1 isn't counted, since the whole cell rearranged. If it is counted, then by r²SCAN's own states, at +1 and −1, (+1/−1) lies 3.61 eV below the conduction-band bottom."], "on_the_method": {"known_error": "Twenty donors' levels were 0.15 eV from measured ones on average, but the seven deeper than 0.1 eV were 0.4 off and the worst 1.4; formation energies were 0.5 eV off for Schottky and Frenkel pairs, nearly all in halides, and a like calculation of neutral oxygen vacancies was 0.8 eV off."}}, "run_times": {"this_property": ["Our DFT code, r²SCAN single point (22 atoms, 36 k-points): 26 s on 4 vCPUs (Intel Xeon).", "Our DFT code, HSE06 single point (22 atoms, 3×3×3 k-mesh): 17 s on 16 vCPUs (AMD EPYC).", "Our DFT code, r²SCAN single point with band energies (22 atoms, 64 k-points, bands at 4 k-points): 22 s on 4 vCPUs (Intel Xeon).", "Our DFT code, r²SCAN DFPT Γ-point phonons, permittivity and Born charges with their ground state (22 atoms, 36 k-points, further k-points of its own for the field's response): 30 s on 16 vCPUs (AMD EPYC).", "pydefect, finite-size charge corrections, 12 runs: 1 to 3 s each on 4 vCPUs, summing to 26 s.", "Its runs, timed or not, include those on the perfect crystal, and any on an element, but not those behind its hull of competing phases."]}}